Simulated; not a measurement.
{"formula": "RbK4Np3O12", "space_group": "I4/mmm", "property": "orbital make-up of the electronic states", "method": {"name": "r²SCAN+U (U = 1 eV on Np), with Löwdin's projections of the states", "program": "dft", "known_error": "We haven't tested it with a U on an f shell, and without a U another choice of orbitals often changes a share by 10 to 60% of itself, and typically moves a centre by 0.1 eV, or by 0.3 for an early metal's d and 0.7 for a metal's p."}, "notes": ["The DFT code projects the states on free atoms' orbitals, made orthogonal by Löwdin's method, and our own script averages over energy, so counts and shares are approximate.", "A shell's centre is the mean energy of the middle 80% of its filled states, over all its element's atoms, and its marks are the means around their 10% and 90% points. Its count includes its share of the bonds, so a formally empty shell has one too.", "What a shell has below the lowest energy that is counted, as in the 2s bands of N, O and F, is left out, so its count can be short.", "Energies are from the valence-band top, and states are counted down to −12 eV, or −17 for Rb 4p and K 3p. A shell may have gaps between its marks, so its centre is a mean and needn't be a level. Weight in a distant band can pull a mark far out, and the centre too.", "The U lowers the filled states of the shell that it acts on and raises the empty ones, so these figures depend on its size.", "In reality the 5f states of Np are much changed by spin–orbit coupling and by correlation, which are left out, so their figures are only a rough guide.", "The shares of the highest filled and the lowest empty state are means over any states that are degenerate with them. Those within 0.3 eV can differ, since a flatter band nearby can outweigh that state.", "The rest of the states lies in shells that aren't named, such as most elements' outer s, or in no orbital, as between the atoms. Most metals' empty p shells aren't projected on, so their neighbours' counts and shares take in part of that weight.", "The d shell of Np is wide enough to take in part of the neighbours' states, so its weight in the filled states can be too high.", "These states are calculated without spin–orbit coupling, which would split Rb 4p.", "The remaining notes are on the crystal's structure and ground state.", "The ground state's moments on neptunium are the spins alone, without the orbital moments that spin–orbit coupling brings. The real moments on neptunium, and their order, may be quite different, or they may vanish.", "With spin–orbit coupling a gap in r²SCAN+U is usually too narrow, so it needn't be nearer the real one than the gap without.", "r²SCAN+U can choose the wrong magnetic order, or give one to a crystal that really has none.", "With a U, an order of the f orbitals can distort a crystal far more than it really does."], "caution": "The crystal's structure or ground state is in some doubt; see the notes after the results.", "structure": {"cell": {"a": 8.778, "c": 8.763}, "sites": [["Rb", "2a", 0, 0, 0], ["K", "8f", 0.25, 0.25, 0.25], ["Np", "2b", 0, 0, 0.5], ["Np", "4c", 0, 0.5, 0], ["O", "4d", 0, 0.5, 0.25], ["O", "4e", 0, 0, 0.2909], ["O", "8i", 0.2913, 0, 0], ["O", "8j", 0.2578, 0.5, 0]], "relaxed_in": "r²SCAN+U (U = 1 eV on Np)", "starting_structure": "a calculated one from the Alexandria database"}, "values": {"filled_shells": {"Rb 4p": {"electrons_per_atom": 5.9, "centre_eV": -8.53, "lower_mark_eV": -8.9, "upper_mark_eV": -6.9}, "K 3p": {"electrons_per_atom": 6.0, "centre_eV": -12.2, "lower_mark_eV": -12.3, "upper_mark_eV": -12.1}, "Np 6d": {"electrons_per_atom": 1.7, "centre_eV": -3.22, "lower_mark_eV": -3.8, "upper_mark_eV": -1.7}, "Np 5f": {"electrons_per_atom": 3.6, "centre_eV": -1.61, "lower_mark_eV": -3.0, "upper_mark_eV": -0.1}, "O 2p": {"electrons_per_atom": 4.6, "centre_eV": -2.12, "lower_mark_eV": -3.6, "upper_mark_eV": -0.4}}, "shares_within_0.3_eV_of_the_valence_band_top_percent": {"O 2p": 59, "Np 5f": 37, "the rest": 4}, "shares_within_0.3_eV_of_the_conduction_band_bottom_percent": {"Np 5f": 99}, "shares_of_the_highest_filled_state_percent": {"O 2p": 79, "Np 5f": 13, "Np 6d": 1, "the rest": 7}, "shares_of_the_lowest_empty_state_percent": {"Np 5f": 100}}, "ground_state": {"method": "r²SCAN+U", "program": "dft", "energy_above_hull_meV_per_atom": 38, "magnetic_order": "antiferromagnetic"}, "notes_on_the_results": {"notes": ["The highest energy at which Rb 4p holds most of the states is −8.22 eV, and the next band begins 4.00 eV above that. The highest energy at which K 3p holds most of the states is −12.12 eV, and the next band begins 3.30 eV above that.", "The remaining notes are on the crystal's structure and ground state.", "The crystal's relaxation began in space group Im-3m with 20 atoms in the primitive cell, and didn't keep that symmetry.", "The electrons with a U may settle in several states, and this is the lowest that a search found in this cell."]}, "run_times": {"this_property": ["r²SCAN+U single point with density of states (20 atoms, 4×4×4 k-mesh, 9×9×9 k-mesh for the density of states, spin-polarised): 86 s on 16 vCPUs (Intel Xeon)."]}}